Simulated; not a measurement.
{"formula": "CrMnRh2", "space_group": "Cmmm", "property": "magnetic ground state among collinear orders", "method": {"name": "r²SCAN", "program": "dft", "known_error": "On metals of V to Ni other than oxides and halides in our tests, it told rightly whether a magnet has a net moment or is an antiferromagnet in 82 of 96, made strong magnets' net moments 14% too large on average, and gave moments to 13 of 22 that have no magnetic order. Its competing phases and elements may have used any of our builds. Put on one zero, their energies agreed within 0.13 meV per atom in nine of ten, but about one magnetic run in fifty ended in another state."}, "notes": ["The moments are spins alone, and a site's is that within a sphere whose radius is about 0.4 of its atom's shortest bond.", "r²SCAN puts the magnetic metals Cr, Fe and Co too low in energy beside many of their compounds, so one that has been made can seem unstable, most of all where that element is among its competing phases.", "Plain r²SCAN's moments in the antiferromagnetic metals that we tested were about right where the measured ones are large, but 1 to 2 μB too high where those are about 2 μB or less. Plain r²SCAN also gives moments, small or large, to many metals that have no magnetic order."], "caution": "Some of these results are doubtful; see the notes after them.", "values": {"magnetic_order": "antiferromagnetic", "kind_of_order_is_decided_in_this_method": true, "net_moment_μB_per_formula_unit": 0.0, "site_moments_μB": {"Cr": [2.95, -2.95], "Mn": [3.63, -3.63]}, "list_of_orders": [{"order": "the ground state's order (spins opposed in all of the Cr–Mn pairs at 2.73 Å, all of the Cr–Cr pairs at 2.74 Å and none of the Cr–Mn pairs at 3.64 Å)", "energy_meV_per_magnetic_atom": -370}, {"order": "Cr opposed to Mn (spins opposed in all of the Cr–Mn pairs at 2.73 Å, none of the Cr–Cr pairs at 2.74 Å and all of the Cr–Mn pairs at 3.64 Å)", "energy_meV_per_magnetic_atom": -246}, {"order": "spins opposed in all of the Cr–Mn pairs at 2.73 Å, all of the Cr–Cr pairs at 2.74 Å and all of the Cr–Mn pairs at 3.64 Å", "energy_meV_per_magnetic_atom": -202}, {"order": "parallel spins", "energy_meV_per_magnetic_atom": 0}]}, "structure": {"cell": {"a": 5.466, "b": 7.273, "c": 2.736}, "sites": [["Cr", "2a", 0, 0, 0], ["Mn", "2b", 0.5, 0, 0], ["Rh", "4f", 0.25, 0.25, 0.5]], "relaxed_in": "r²SCAN", "starting_structure": "a calculated one from the Alexandria database"}, "ground_state": {"method": "r²SCAN", "program": "dft", "energy_above_hull_meV_per_atom": 3}, "notes_on_the_results": {"notes": ["By their coarse meshes of k-points, the list's energies can be several meV off.", "Spins are opposed in all of the Cr–Mn pairs at 2.73 Å and in all of the Cr–Cr pairs at 2.74 Å.", "This is the lowest state found from 26 collinear starts. The list's distances and energies, per Cr or Mn atom, are from rougher runs with fewer k-points, on one structure close to the final one. With the two compared states relaxed and with the full k-points, this state lies 118 meV per Cr or Mn atom below parallel spins. The list leaves out further states, from −190 up."]}}